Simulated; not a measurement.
{"formula": "V3As", "space_group": "Pm-3n", "property": "surface energy and work function", "of": {"face": "(1 1 0)", "terminations": ["As, with V at 0.83 Å beneath it as cut", "V, with V at 0.83 Å and V at 1.66 Å beneath it as cut"]}, "method": {"name": "r²SCAN on a slab", "program": "dft", "known_error": "In our r²SCAN tests, work functions were 0.2 eV too low on average and up to 0.7 (37 faces of 16 crystals), and five elements' mean surface energies within 21% of measurement; compounds' are untested."}, "notes": ["The surface stress is rough: in our test on one face of a metal, it went from 0.8 to 1.9 N/m with the mesh and the thickness.", "The slab's two sides differ, so its energy and stress are their means, and any pair of numbers is in the order of the terminations.", "The slab is bare and stoichiometric. A learned potential (PET-OMat) chose its cut and starting positions, from which r²SCAN relaxed it, with its middle held. A reconstruction may have been missed, and no other thickness was tried."], "values": {"mean_surface_energy_J_per_m2": 2.34, "work_function_eV": [4.54, 3.71], "mean_tensile_surface_stress_averaged_over_directions_N_per_m": 2.7, "outer_atoms_move_out_from_slab_middle_A": [{"As": -0.16}, {"V": -0.12}]}, "structure": {"cell": {"a": 4.704}, "sites": [["V", "6c", 0.25, 0, 0.5], ["As", "2a", 0, 0, 0]], "relaxed_in": "r²SCAN", "starting_structure": "a calculated one from the Materials Project", "slab": {"atoms": 32, "thickness_A": 13.3, "surface_cell": {"a": 4.7, "b": 6.65, "gamma": 90.0}}}, "ground_state": {"method": "r²SCAN", "program": "dft", "energy_above_hull_meV_per_atom": 0, "magnetic_order": "none"}, "notes_on_the_results": {"notes": ["The cut breaks 38.3 V–As (2.63 Å) and 32.0 V–V (2.35 to 2.88 Å) bonds per nm², for the two new faces together.", "Another cut of this face gives 2.36 J/m², as the mean of its two sides."]}, "run_times": {"this_property": ["The learned potential PET-OMat, first guess at the structure, which DFT may not use (8 atoms): 10 s on 4 vCPUs (AMD EPYC).", "The learned potential PET-OMat, screening and relaxations of candidate slabs, 3 runs (at most 112 atoms): from 38 s (1 face) to 2.5 min (8 faces) on 16 vCPUs, summing to 4.0 min.", "r²SCAN relaxation in a fixed cell, 5 runs (cell with vacuum): from 53 s (24 atoms, 64 k-points, 8 steps) to 2.0 min (64 atoms, 24 k-points, 5 steps) on 16 vCPUs (AMD EPYC), summing to 6.3 min.", "r²SCAN single point, 7 runs: from 11 s (16 atoms, 1,134 k-points) to 2.1 min (64 atoms, 60 k-points, cell with vacuum) on 16 vCPUs (AMD EPYC), summing to 6.5 min.", "r²SCAN single point, 3 runs (8 atoms): from 32 s (2,016 k-points) to 2.7 min (2,142 k-points) on 4 vCPUs (AMD EPYC), summing to 4.9 min.", "Together these used 4.8 vCPU-hours.", "These runs were for 5 cuts of its faces together."]}}